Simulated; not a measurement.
{"formula": "Hg2TeBr3", "space_group": "P2_1/c", "property": "electric field gradients and quadrupole couplings", "method": {"name": "r²SCAN+rVV10", "program": "dft", "known_error": "These runs use's own PAW data, which differ from the ground state's."}, "notes": ["The gradients are for atoms at rest. Vzz is the tensor's principal value of largest size. A coupling is the size of eQVzz/h, for the isotope's tabulated quadrupole moment Q (Stone, IAEA, INDC(NDS)-0833, 2021). A site's number counts its element's sites in the structure's order.", "Spin–orbit coupling is left out, which can move the gradients at and beside Hg and Te. In our tests it moved some heavy elements' by next to nothing, and Bi's in Bi₂Se₃ by over half.", "The remaining notes are on the crystal's structure and ground state.", "The gap of a halide in r²SCAN+rVV10 is typically 25 to 35% too narrow, by our tests."], "caution": "The crystal's structure or ground state is in some doubt; see the notes after the results.", "values": {"sites": {"Hg1": {"Vzz_1e21_V_per_m2": -36.5, "asymmetry": 0.19, "Vzz_axis": "towards a neighbouring Te", "isotope": "201Hg", "quadrupole_coupling_size_MHz": 341, "highest_NQR_line_MHz": 172}, "Hg2": {"Vzz_1e21_V_per_m2": 34.0, "asymmetry": 0.68, "Vzz_axis": "at 86° to its shortest bond (to Br)", "isotope": "201Hg", "quadrupole_coupling_size_MHz": 318, "highest_NQR_line_MHz": 171}, "Te": {"Vzz_1e21_V_per_m2": 43.6, "asymmetry": 0.49}, "Br1": {"Vzz_1e21_V_per_m2": 25.9, "asymmetry": 0.65, "isotope": "79Br", "quadrupole_coupling_size_MHz": 193, "highest_NQR_line_MHz": 103}, "Br2": {"Vzz_1e21_V_per_m2": 28.1, "asymmetry": 0.5, "isotope": "79Br", "quadrupole_coupling_size_MHz": 209, "highest_NQR_line_MHz": 109}, "Br3": {"Vzz_1e21_V_per_m2": 23.5, "asymmetry": 0.73, "isotope": "79Br", "quadrupole_coupling_size_MHz": 175, "highest_NQR_line_MHz": 94.9}}}, "structure": {"cell": {"a": 7.517, "b": 10.004, "c": 11.576, "beta": 122.09}, "sites": [["Hg", "4e", -0.0381, 0.1884, 0.0274], ["Hg", "4e", 0.4683, 0.065, 0.6542], ["Te", "4e", 0.0891, 0.0632, 0.6273], ["Br", "4e", 0.2356, 0.7438, 0.7632], ["Br", "4e", 0.2656, 0.021, 0.0142], ["Br", "4e", 0.3488, 0.1539, 0.3675]], "relaxed_in": "r²SCAN+rVV10", "starting_structure": "a calculated one from the Materials Project"}, "ground_state": {"method": "r²SCAN+rVV10", "program": "dft", "energy_above_hull_meV_per_atom": 0, "magnetic_order": "none"}, "notes_on_the_results": {"notes": ["We haven't compared a gradient at Hg1 and Hg2 with measurement, so the known error doesn't cover it.", "The remaining notes are on the crystal's structure and ground state.", "The crystal's relaxation moved far from the starting structure."]}, "run_times": {"this_property": ["r²SCAN+rVV10 single point with electric field gradients (24 atoms, 60 k-points): 2.2 min on 4 vCPUs (Intel Xeon)."]}}